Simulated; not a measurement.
{"material": "amorphous Si₇₂N₂₈ at 2.377 g/cm³", "nominal_atomic_percent": {"N": 28.0, "Si": 72.0}, "how_its_cells_were_made": "Learned potentials (NEPs) cooled 6 melts of about 100 atoms (starting temperature 3000 to 3300 K) at 5.2 to 23 K/ps, at the stated density. Of several coolings of each, the amorphous one of lowest energy was annealed by the learned potential PET-MAD. The amorphous ones were 5 from NEP89 and 1 from the NEP fitted to PBEsol. VASP, in r²SCAN+rVV10 without spin, then relaxed each glass's atoms at 0 K. Springs hindered gas molecules from forming while it was hot. The density is an input. So fast a quench leaves far more dangling bonds than a real film has, and the composition may really crystallise or unmix.", "cells": 6, "density": {"method": "It's an input.", "g_per_cm3": 2.38}, "pressure": {"method": "The static pressure at that density, in r²SCAN+rVV10 by our DFT code.", "known_error": "It was within 1.5 GPa of VASP's in 19 films. It depends on the quench, and isn't a prediction of a deposited film's stress.", "gpa": -3.1}, "thermal_conductivity": {"method": "Calculated by the harmonic theory of Allen and Feldman, in r²SCAN+rVV10 without spin, by our plane-wave PAW DFT code. That relaxed each cell's atoms again at its volume, to 0.003 eV/Å, and found its force constants by perturbation theory, at 500 eV and the k-point (¼, ¼, ¼). They were interpolated to 4×4×4 wavevectors, with the long-ranged forces of the Born charges. Those forces are left out in cells 1, 3 and 5, where the filled and empty levels at that k-point, which may be a defect's, lie within 0.5 eV, and the levels there are smeared by 0.05 eV. A mode's diffusivity sums its couplings to the others by the heat flux, and we gave that sum's delta function a Gaussian's standard deviation of 1.3 meV, which is four spacings of the lower half of the modes. The modes have Bose–Einstein statistics, and the structure is frozen at every temperature. Anharmonicity, the long free paths of sound waves, any electrons' heat and a film's interfaces are left out.", "known_error": "It failed its check, and can read far too low. For 17 films of silicon nitride, silicon and carbon at room temperature, it gave a median 0.7 of the measured value, and 0.4 to 1.0 for eight in ten. It told them apart no better than one constant does. Hydrogenated silicon came out at a third of the measured value, and a bulk diamond-like carbon at under a tenth. Three carbon films read 0.8 to 1.5 at room temperature, and 0.4 to 0.9 at 100 K.", "numerical_tests": "In tests on ten networks' cells, more k-points moved the value at 300 K by 1% or less, and the Born charges' forces by up to 3%. Twice the atoms raised silicon's by 11%. VASP's force constants, with our own sum, agreed within about 1% in one cell.", "cautions": ["Some of these results are doubtful; see the notes after them."], "at_300_k_w_per_m_k": 0.79, "its_standard_error_over_the_cells": 0.01, "by_cell_at_300_k_w_per_m_k": {"1": 0.768, "2": 0.801, "3": 0.83, "4": 0.797, "5": 0.786, "6": 0.762}, "thermal_diffusivity_at_300_k_mm2_per_s": 0.459, "by_temperature_w_per_m_k": {"100 K": 0.417, "150 K": 0.582, "200 K": 0.684, "250 K": 0.748, "300 K": 0.79, "400 K": 0.84, "500 K": 0.866, "600 K": 0.881}, "notes_on_the_results": {"cautions": ["In every cell, halving or doubling the Gaussian changes the value at 100 K by 12 to 19%."]}}, "minimum_thermal_conductivity": {"method": "Cahill and Pohl's formula, for comparison, with the speeds of sound from Voigt's averages of VASP's r²SCAN+rVV10 elastic constants. For those a learned potential proposed how the ions follow a strain.", "known_error": "For 17 films, the value at 300 K was a median 0.75 of the measured one, and 0.55 to 1.5 for eight in ten. It told them apart no better than one constant does.", "longitudinal_and_transverse_speeds_km_per_s": [8.11, 4.84], "at_300_k_w_per_m_k": 1.2, "at_high_temperature_w_per_m_k": 1.5}, "thermodynamics": {"method": "Our harmonic sums over the same r²SCAN+rVV10 modes of our DFT code, at constant volume.", "known_error": "They weren't checked against measurements. They leave out anharmonicity, expansion, the glass transition and the configurational entropy.", "heat_capacity_j_per_g_k": {"100 K": 0.245, "150 K": 0.412, "200 K": 0.546, "250 K": 0.647, "300 K": 0.724, "400 K": 0.827, "500 K": 0.888, "600 K": 0.927}, "vibrational_entropy_at_300_k_j_per_k_and_mole_of_atoms": 15.8, "zero_point_energy_mev_per_atom": 80.4}, "vibrations": {"method": "Our sums over the same harmonic r²SCAN+rVV10 modes and Allen–Feldman diffusivities of our DFT code, with the cells pooled. A participation ratio is 1 where all atoms share a mode's energy equally.", "known_error": "They weren't checked against measurements. In four cells of various glasses, VASP's wavenumbers agreed within about 5 cm⁻¹ (root mean square). So small a cell describes the lowest band poorly, and overstates a localised mode's participation ratio.", "columns": ["per cent of the modes", "their mean diffusivity in mm²/s", "per cent of the conductivity at 300 K", "their mean participation ratio at Γ", "per cent of the infrared intensity at Γ, by the Born charges of cells 2, 4 and 6"], "by_wavenumber_per_cm": {"0 to 100": [2.5, 2.03, 15.6, 0.31, 0.1], "100 to 200": [16.8, 0.658, 32.7, 0.43, 0.7], "200 to 300": [15.0, 0.573, 23.8, 0.5, 1.2], "300 to 400": [17.7, 0.389, 17.1, 0.47, 2.9], "400 to 500": [17.9, 0.198, 7.7, 0.35, 5.4], "500 to 600": [8.3, 0.118, 1.8, 0.21, 3.8], "600 to 700": [4.0, 0.066, 0.4, 0.16, 4.5], "700 to 800": [5.0, 0.046, 0.3, 0.08, 27.4], "800 to 900": [7.1, 0.08, 0.5, 0.11, 35.2], "900 to 1000": [4.6, 0.063, 0.2, 0.1, 14.8], "1000 to 1100": [0.8, 0.042, 0.0, 0.06, 3.2], "1100 to 1200": [0.3, 0.003, 0.0, 0.02, 0.9], "1200 to 1300": [0.1, 0.0, 0.0, 0.02, 0.0], "1300 to 1400": [0.1, 0.0, 0.0, 0.02, 0.0]}}, "dielectric_response": {"method": "Perturbation theory in r²SCAN+rVV10 by our DFT code, on a shifted 2×2×2 mesh, with the ions' part from the harmonic modes at Γ. One soft mode can dominate that part in a cell, so these are medians over cells 2, 4 and 6.", "known_error": "These weren't checked against measurements, and defect levels in a quenched cell's gap can inflate them. In 16 cells the electronic constant was a median 7% above that of a method in VASP, and the static one 11%.", "electronic_dielectric_constant": 11.0, "static_dielectric_constant": 13.3, "mean_born_charges_e": {"N": -3.17, "Si": 1.23}}, "run_times": ["r²SCAN+rVV10 relaxation, perturbation theory and Allen–Feldman sums in our DFT code, 3 runs (100 atoms): 639 to 699 s each on 16 vCPUs (AMD EPYC).", "r²SCAN+rVV10 relaxation, perturbation theory with a field and Allen–Feldman sums in our DFT code, 3 runs (100 atoms): 830 to 1,021 s each on 16 vCPUs (AMD EPYC)."]}